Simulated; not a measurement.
{"formula": "TiVPd4", "space_group": "Pmmm", "property": "electric field gradients and quadrupole couplings", "method": {"name": "r²SCAN", "program": "our DFT code", "known_error": "In our tests on 74 crystals, none a known magnet or with a U, 83 quadrupole couplings lay typically 10% from the measured ones, but small ones can be far off, and in four salts with nearly degenerate d orbitals Fe's Mössbauer splittings were mostly 1.6 to 3 times too large."}, "notes": ["The gradients are for atoms at rest. Vzz is the tensor's principal value of largest size. A coupling is the size of eQVzz/h, for the isotope's tabulated quadrupole moment Q (Stone, IAEA, INDC(NDS)-0833, 2021). A site's number counts its element's sites in the structure's order.", "The gradients are those of the magnetic state, whose order, uneven filling of the orbitals or slight distortion can give a site a gradient or an asymmetry that the structure's symmetry forbids. Where it makes a site's atoms differ, the largest is given. An NQR line leaves out the hyperfine field of that order, which would split it.", "The remaining notes are on the crystal's structure and ground state.", "r²SCAN can give a metal moments that are too large, or that the real one lacks, and can choose the wrong order."], "caution": "Some of these results are doubtful; see the notes after them.", "values": {"sites": {"Ti": {"Vzz_1e21_V_per_m2": -1.77, "asymmetry": 0.8, "isotope": "49Ti", "quadrupole_coupling_size_MHz": 10.6, "highest_NQR_line_MHz": 2.11}, "V": {"Vzz_1e21_V_per_m2": 2.38, "asymmetry": 0.58, "Vzz_axis": "along c (towards a neighbouring Pd)", "isotope": "51V", "quadrupole_coupling_size_MHz": 3.0, "highest_NQR_line_MHz": 0.62}, "Pd1": {"Vzz_1e21_V_per_m2": 3.96, "asymmetry": 0.35, "isotope": "105Pd", "quadrupole_coupling_size_MHz": 63.1, "highest_NQR_line_MHz": 18.5}, "Pd2": {"Vzz_1e21_V_per_m2": 6.69, "asymmetry": 0.33, "isotope": "105Pd", "quadrupole_coupling_size_MHz": 107, "highest_NQR_line_MHz": 31.4}}}, "structure": {"cell": {"a": 2.832, "b": 3.721, "c": 8.416}, "sites": [["Ti", "1a", 0, 0, 0], ["V", "1h", 0.5, 0.5, 0.5], ["Pd", "2q", 0, 0, 0.3387], ["Pd", "2t", 0.5, 0.5, 0.1629]], "relaxed_in": "r²SCAN", "starting_structure": "a calculated one from the Open Quantum Materials Database"}, "ground_state": {"method": "r²SCAN", "program": "our DFT code", "energy_above_hull_meV_per_atom": 58, "magnetic_order": "antiferromagnetic"}, "notes_on_the_results": {"notes": ["By Löwdin's projections, V's d orbitals hold 3.75 electrons, and dxy + dx²−y² − (dxz + dyz)/2 − dz² is +0.18, with z along the axis of Vzz. These counts move charge from anions to cations, so they compare only between sites with like neighbours, and to about 0.03 electron. A positive imbalance makes Vzz more positive, but uneven p orbitals, which aren't counted, often outweigh it.", "The gradient at Pd1 and Pd2 is what is left of large parts that cancel. In our repeats of gradients over 0.3 × 10²¹ V/m² that passed our other checks, our DFT code's and VASP's sizes differed by over a quarter at 3 of 36 sites of Pd and 12 of 55 of Pt.", "At Ti, Pd1 and Pd2, a coarser mesh of k-points may change the gradient by up to a quarter, or by 0.04 × 10²¹ V/m² where it is small.", "Where the asymmetry is near 1, Vzz's sign and axis say little."]}, "run_times": {"this_property": ["Our DFT code, r²SCAN single point with electric field gradients, 2 runs (12 atoms, spin-polarised): 43 s (486 k-points) and 71 s (1,176 k-points) on 16 vCPUs (Intel Xeon).", "Our DFT code, r²SCAN single point (12 atoms, 576 k-points, spin-polarised): 53 s on 16 vCPUs (Intel Xeon).", "Together these used 45 vCPU-minutes."]}}